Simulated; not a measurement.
{"formula": "YTiO3", "space_group": "Cc", "property": "a calculation that gave no result", "of": {"calculation": "a slab", "settings": {"faces": 3, "most_electrons": 3000, "hybrid_electrons": 1200, "states": true, "thickness": 12, "hybrid": true}, "face": "(3 1 0)"}, "method": {"name": "a slab, for the crystal as relaxed in r²SCAN+U (U = 1.4 eV on Ti)", "program": "dft"}, "notes": ["The remaining notes are on the crystal's structure and ground state.", "r²SCAN+U can choose the wrong magnetic order, or give one to a crystal that really has none.", "A U can give moments to a compound with one d electron that really has none, as it does the metal SrVO₃, and VO₂, whose ions really pair.", "With a U, an order of the d orbitals can distort a crystal far more than it really does."], "caution": "Some of these results are doubtful; see the notes after them.", "structure": {"cell": {"a": 10.591, "b": 6.117, "c": 11.811, "beta": 90.35}, "sites": [["Y", "4a", 0, 0.0021, 0], ["Y", "4a", 0.1618, 0.4982, 0.4586], ["Y", "4a", 0.3275, 0.0033, 0.0019], ["Ti", "4a", 0.1846, 0.1871, 0.7336], ["Ti", "4a", 0.3304, 0.3902, 0.2338], ["Ti", "4a", 0.4692, 0.1922, 0.734], ["O", "4a", 0.0047, 0.0045, 0.7166], ["O", "4a", 0.0064, 0.345, 0.0734], ["O", "4a", 0.158, 0.492, 0.2585], ["O", "4a", 0.1631, 0.1481, 0.9036], ["O", "4a", 0.1641, 0.193, 0.5625], ["O", "4a", 0.3184, 0.3535, 0.0717], ["O", "4a", 0.3299, 0.0105, 0.2122], ["O", "4a", 0.3444, 0.3228, 0.3923], ["O", "4a", 0.4808, 0.1782, 0.8961]], "relaxed_in": "r²SCAN+U (U = 1.4 eV on Ti)", "starting_structure": "a calculated one from the Alexandria database"}, "ground_state": {"method": "r²SCAN+U", "program": "dft", "energy_above_hull_meV_per_atom": 43, "magnetic_order": "antiferromagnetic", "kind_of_order_is_decided_in_this_method": false}, "notes_on_the_results": {"notes": ["Those differ slightly, which adds to the error of any difference between the runs, and can by itself fail a check.", "The slab of (3 1 0) gave no values. A run needed more time or memory than it was given.", "The remaining notes are on the crystal's structure and ground state.", "The crystal's relaxation began in space group P6_3cm with 30 atoms in the primitive cell, and didn't keep that symmetry.", "The crystal lies 43 meV per atom above another structure of this formula, a measured one (COD 2101923) in space group Pnma.", "The magnetic order is undecided, since the lowest states are too close to rank with confidence."]}, "run_times": {"this_calculation": ["The learned potential PET-OMat, first guess at the structure, which DFT may not use (30 atoms): 12 s on 4 vCPUs (Intel Xeon).", "The learned potential PET-OMat, screening and relaxations of candidate slabs, 7 runs: from 15 s (at most 96 atoms) to 7.9 min (at most 96 atoms, 11 faces) on 16 vCPUs (AMD EPYC), summing to 19 min.", "r²SCAN+U single point, 9 runs (spin-polarised): from 34 s (30 atoms, 99 k-points) to 46 min (90 atoms, 45 k-points, cell with vacuum) on 16 vCPUs, summing to 96 min.", "r²SCAN+U single point (180 atoms, 9 k-points, spin-polarised, cell with vacuum): 61 min on 32 vCPUs (Intel Xeon).", "r²SCAN+U single point (90 atoms, 15 k-points, spin-polarised, cell with vacuum): 1.9 h on 16 vCPUs (Intel Xeon).", "r²SCAN+U single point, with its SCF unconverged (60 atoms, 25 k-points, spin-polarised, cell with vacuum): 58 min on 16 vCPUs (Intel Xeon).", "r²SCAN+U single point, unfinished, 2 runs (spin-polarised, cell with vacuum): 2.8 h (180 atoms, 30 k-points) and 5.0 h (60 atoms, 25 k-points) on 32 vCPUs (Intel Xeon).", "r²SCAN+U relaxation in a fixed cell, 2 runs (spin-polarised): 4.0 min (30 atoms, 99 k-points, 7 steps) and 27 min (120 atoms, 6 k-points, cell with vacuum, 14 steps) on 16 vCPUs (Intel Xeon).", "r²SCAN+U single point with band energies, 2 runs (30 atoms, bands at 1 k-point, spin-polarised): 18 s (50 k-points) and 39 s (24 k-points) on 16 vCPUs.", "HSE06 single point with band energies (30 atoms, 24 k-points, bands at 4 k-points, spin-polarised): 4.0 min on 16 vCPUs (AMD EPYC).", "Together these used 367 vCPU-hours."]}}